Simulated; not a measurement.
{"fragment": "SiHCl3", "formula": "SiHCl3", "face": "Cu(111)", "about": "Part of a network of reactions for the thermal atomic layer deposition of Cu on itself. The slab was cut from the crystal at rev-vdW-DF2's lattice (a = 3.608 Å), and is 6.2 Å thick, with its lowest 50% of atoms held. In rev-vdW-DF2's tests of this slab with Cl, CO and an adatom, a finer k-mesh than the energies' moved an energy of adsorption by up to 0.02 eV (1.4%), a wider cell (where the site was the same) by 0.03 eV (2.2%), and more held layers by 0.04 eV (3.0%), where the percentages are of those energies' mean size.", "method": "Plane-wave PAW DFT. rev-vdW-DF2 made the structures and vibrations, from starts that learned potentials proposed, and r²SCAN+rVV10, optB88-vdW and RPBE are single points on those structures. optB88-vdW is close kin to rev-vdW-DF2, so their agreement shows little, and RPBE has no dispersion, so it binds large fragments too weakly. A star marks what is adsorbed. Each fragment is alone in its cell on a clean face, where a film that grows is crowded and rough. Energies are electronic, with no zero-point energy unless they say so. The slab is Cu64, with its lowest 32 atoms held, in a cell of 0.90 nm² by 25 Å, with a dipole correction. Its k-mesh is 2×2 shifted for structures and 4×4 shifted for energies, which are extrapolated from a Gaussian smearing of 0.2 eV. Each energy had a search for lower electronic states. rev-vdW-DF2's also tested for a magnet, and the other methods have spin only where it found one. Free molecules and solids were relaxed in rev-vdW-DF2 too, in cells and meshes of their own, and each method has one cutoff for them and the slab. Atoms count as bonded within 1.22 times the sum of their covalent radii plus 0.1 Å, and hollows of different stacking aren't told apart. Wavenumbers are with the slab held still, so by the reduced mass the stretch of a bond to one of its atoms is too low, by up to about half where that atom is much the lighter.", "search": "The learned potential PET-MAD relaxed 112 starts, which were made by bringing the free molecule down onto the face, so a form that lies behind a barrier isn't among them. It then tried 64 changes to the lowest. Another learned potential relaxed 144 more starts. DFT relaxed 5 of the proposed structures.", "known_errors": ["Against 9 binding energies of H, O and small molecules on Ru, Rh and Ir, derived from measurements, the mean absolute error was 0.33 eV (29% of the mean size) in rev-vdW-DF2, 0.49 (43%) in r²SCAN+rVV10, 0.33 (29%) in optB88-vdW and 0.29 (25%) in RPBE. In rev-vdW-DF2, all of them were too strong. RPBE's error is mostly that of NH₃ and two alkanes, which it binds too weakly or not at all. In rev-vdW-DF2, 7 differences between them of over 0.2 eV (0.61 on average) were 25% off, and 100% had the right sign. So rev-vdW-DF2 missed our pass mark (0.2 eV and 25%, with differences under 50% off and 85% right in sign). Trends between faces are barely tested. No measured case had a halogen, a precursor or a large ligand, or was on Mo or a compound.", "A random 75 early fragments were searched again, about three times as hard and from another seed. In rev-vdW-DF2 that found a state over 0.1 eV lower (3% of a mean formation energy) in 6 of them, by at most 0.8 eV. The larger ones among them had had about 50 to 65 starts on PET-MAD, where later ones have 112."], "adsorption_energy_eV": {"reaction": "SiHCl3(g) → SiHCl3*", "rev-vdW-DF2": -0.37, "r²SCAN+rVV10": -0.5, "optB88-vdW": -0.49, "RPBE": 0.33, "range": "0.83 eV, 196% of their mean size (0.13 eV without RPBE)", "signs": "differ, but only by RPBE's"}, "formation_energy_eV": {"reaction": "3 HCl(g) + SiH4(g) → SiHCl3* + 3 H2(g)", "rev-vdW-DF2": -2.79, "r²SCAN+rVV10": -3.04, "optB88-vdW": -2.99, "RPBE": -1.81, "range": "1.23 eV, 46% of their mean size (0.25 eV without RPBE)", "signs": "agree"}, "desorption": {"about": "Whole, by detailed balance with an ideal gas, assuming that every collision sticks with no barrier, on 15 sites a nm². It may react sooner. The adsorbate's atoms vibrate harmonically on a rigid slab, with imaginary modes and those under 50 cm⁻¹ raised to that, which understates the entropy of what is loosely bound.", "°C": [200, 300, 400], "rev-vdW-DF2_zero_point_change_on_adsorbing_eV": 0.01, "free_energy_of_adsorption_at_10_Pa_eV": {"rev-vdW-DF2": [0.82, 1.05, 1.28], "r²SCAN+rVV10": [0.68, 0.92, 1.15], "optB88-vdW": [0.7, 0.93, 1.16]}, "log10_rate_constant_per_s": {"rev-vdW-DF2": [12.6, 13.0, 13.3], "r²SCAN+rVV10": [11.1, 11.9, 12.3], "optB88-vdW": [11.2, 12.0, 12.4], "range": [1.5, 1.1, 1.0]}, "unbound_at_this_structure_or_too_weakly_bound_for_a_rate_in": ["RPBE"]}, "in_rev-vdW-DF2": {"bonded": "no bond to the slab", "bonds_to_the_slab_Å": "none, and the nearest contact is 3.33 Å", "own_bonds_Å": {"Cl1–Si2": 2.05, "Si2–H3": 1.48, "Si2–Cl4": 2.05, "Si2–Cl5": 2.05}, "bader_charge_e": -0.03, "bader_charges_e": {"Cl1": -0.74, "Si2": 2.8, "H3": -0.61, "Cl4": -0.74, "Cl5": -0.74}, "work_function_eV": {"clean": 5.02, "with_it": 4.38}, "largest_move_of_a_slab_atom_Å": 0.02, "wavenumbers_cm-1": "12 13 14 35 37 38 162 162 234 465 557 558 756 761 2232", "structure_Å": "Cl1 0.00 0.00 3.30; Si2 0.01 1.93 3.98; H3 0.01 1.93 5.46; Cl4 -1.66 2.90 3.30; Cl5 1.69 2.89 3.30"}, "run_times": ["a search for a fragment's poses with the learned potential PET-MAD (69 atoms): 400 s on 16 vCPUs (AMD EPYC).", "relaxations with a learned potential, and not DFT (69 atoms): 17 s on one shared H100.", "rev-vdW-DF2 relaxation of a slab, 6 runs (64 to 69 atoms): 33 to 211 s each on 16 vCPUs (AMD EPYC, Intel Xeon).", "rev-vdW-DF2 single point on a slab, with a search for lower electronic states, 3 runs (64 to 69 atoms): 22 to 346 s each on 16 vCPUs (AMD EPYC).", "r²SCAN+rVV10 single point on a slab, with a search for lower electronic states, 2 runs (64 to 69 atoms): 210 to 608 s each on 16 vCPUs (AMD EPYC, Intel Xeon).", "optB88-vdW single point on a slab, with a search for lower electronic states, 2 runs (64 to 69 atoms): 73 to 106 s each on 16 vCPUs (Intel Xeon).", "RPBE single point on a slab, with a search for lower electronic states, 2 runs (64 to 69 atoms): 50 to 173 s each on 16 vCPUs (AMD EPYC, Intel Xeon).", "rev-vdW-DF2 force constants of an adsorbate by finite differences in the DFT code (69 atoms): 816 s on 16 vCPUs (Intel Xeon)."]}